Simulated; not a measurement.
{"formula": "Mo3Si", "space_group": "Pm-3n", "property": "the elastic constants, and the bulk, shear and Young's moduli", "method": {"name": "small strains, starting from the crystal as relaxed in LAK", "program": "VASP 6.6.1", "run_in": "LAK", "as_run": ["VASP strained the relaxed crystal, in LAK."], "in_general": "The cell is strained slightly along each independent direction, its atoms are relaxed, and the elastic constants are read from the stresses, in the ground state's own method and magnetic order. The moduli are Hill's means for a dense polycrystal at 0 K. They say how a perfect crystal gives at first, and nothing of when it yields or breaks. Our DFT code, VASP or ABINIT gives the forces and stresses, and our own scripts fit the constants to them. Outside our DFT code they also relax the atoms, and they correct VASP's stress for its cutoff."}, "notes": ["VASP strained the relaxed crystal, in LAK."], "values": {"bulk_modulus_in_GPa": 246, "shear_modulus_in_GPa": 133, "Young's_modulus_in_GPa": 338}, "structure": {"cell": {"a": 4.933}, "sites": [["Mo", "6c", 0.25, 0, 0.5], ["Si", "2a", 0, 0, 0]], "relaxed_in": "LAK", "starting_structure": "a measured one from the Crystallography Open Database"}, "notes_on_the_results": {"notes": ["Elastic constants in GPa (atoms relaxed under strains of about 2%): C₁₁ = 461, C₁₂ = 138, C₄₄ = 117.", "A polycrystal, by Hill's mean: bulk modulus 246 GPa, shear modulus 133 GPa, Young's modulus 338 GPa, Poisson's ratio 0.27."]}, "run_times": {"this_calculation": ["The learned potential PET-OMat, finite-difference Hessian to precondition DFT's relaxation, 2 runs (8 atoms): 13 to 14 s each on 4 vCPUs (AMD EPYC).", "VASP, LAK relaxation in a fixed cell for the elastic constants, 2 runs (8 atoms, 14×14×14 k-mesh): 17 min (4 steps) and 24 min (6 steps) on 32 vCPUs (AMD EPYC).", "Together these used 22 vCPU-hours."]}}